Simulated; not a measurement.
{"formula": "Sc2TiNi3", "space_group": "Immm", "property": "relaxed structure and formation energy", "method": {"name": "r²SCAN", "program": "dft", "known_error": "On alloys and other crystals with few anions or none in our tests, it missed measured formation enthalpies by 0.05 eV per atom and volumes by 1.5% on average. Its competing phases and elements may have used any of our builds. Put on one zero, their energies agreed within 0.13 meV per atom in nine of ten, but about one magnetic run in fifty ended in another state."}, "notes": ["A learned potential took the relaxation's first steps, and DFT finished it. No distortion of lower symmetry was looked for, except any that an order of spins or orbitals brings, so the crystal may be unstable against one.", "The hull is built from a list of measured and predicted phases of these elements, in the same method. Most of those were relaxed by a learned potential and then loosely by DFT, which in a few left the potential's cell as it was.", "In our tests the cohesive energies of 22 transition metals missed by 0.4 eV per atom on average, and a compound carries its elements' errors in proportion.", "The states at the Fermi level are averaged over about 0.1 eV.", "A label such as Ni1 counts that element's sites, in the structure's order.", "The formation energy is relative to hcp Sc (ferromagnetic in r²SCAN, unlike the real metal; the moments lower that metal by about 40 meV per Sc atom), ω-Ti (lower in r²SCAN than its usual form) and ferromagnetic fcc Ni."], "caution": "Some of these results are doubtful; see the notes after them.", "structure": {"cell": {"a": 3.17, "b": 4.11, "c": 14.018}, "sites": [["Sc", "4i", 0, 0, 0.3277], ["Ti", "2b", 0, 0.5, 0.5], ["Ni", "2d", 0.5, 0, 0.5], ["Ni", "4i", 0, 0, 0.1302]], "relaxed_in": "r²SCAN", "before_relaxation": {"source": "a guess, made by putting other elements into another crystal's structure, and relaxing or resizing it with learned potentials", "space_group": "Immm", "cell": {"a": 3.191, "b": 4.095, "c": 14.03}, "sites": [["Sc", "4i", 0, 0, 0.3281], ["Ti", "2b", 0, 0.5, 0.5], ["Ni", "2d", 0.5, 0, 0.5], ["Ni", "4i", 0, 0, 0.1302]]}}, "values": {"formation_energy_eV_per_atom": -0.459, "energy_above_hull_meV_per_atom": 0, "cohesive_energy_eV_per_atom": 4.91, "band_gap_eV": 0.0, "states_at_fermi_level_per_eV_per_atom": 0.54, "unenhanced_sommerfeld_coefficient_mJ_per_K2_per_mol_of_atoms": 1.28, "density_g_per_cm3": 5.71, "volume_Å3_per_atom": 15.22, "magnetic_order": "none", "dimensions_of_bonding": 3, "is_polar": false, "nearest_neighbours_Å": {"Ti–Ni": 2.42, "Sc–Ni": 2.66}, "neighbours": {"Sc": "7 Ni (4 at 2.66, 1 at 2.77 and 2 at 2.89 Å), 6 Sc (2 at 3.17 and 4 at 3.39 Å) and 2 Ti at 3.17 Å", "Ti": "8 Ni (4 at 2.42 and 4 at 2.59 Å), 2 Ti at 3.17 Å and 4 Sc at 3.17 Å", "Ni1": "4 Ti at 2.59 Å, 6 Ni (4 at 2.75 and 2 at 3.17 Å) and 4 Sc at 2.89 Å", "Ni2": "2 Ti at 2.42 Å (82° apart), 5 Sc (4 at 2.66 and 1 at 2.77 Å) and 2 Ni at 2.75 Å"}, "lowest_mixture_of_other_formulas": [{"formula": "Sc6Ti7Ni16", "space_group": "Fm-3m", "share_of_atoms": 0.483, "formation_energy_eV_per_atom": -0.462, "structure_is_by_analogy": true}, {"formula": "ScNi", "space_group": "Pm-3m", "share_of_atoms": 0.367, "formation_energy_eV_per_atom": -0.466, "structure_is_from": "the Materials Project"}, {"formula": "ScTiNi", "space_group": "Pnma", "share_of_atoms": 0.15, "formation_energy_eV_per_atom": -0.355, "structure_is_by_analogy": true}], "energy_above_that_mixture_meV_per_atom": -12}, "notes_on_the_results": {"notes": ["Learned potentials relaxed some other structures of this formula and put them higher, and DFT didn't calculate them, so one may still be lower. The nearest is in space group Pmmn, and is estimated to lie about 15 meV per atom higher.", "The relaxed crystal is itself among the listed phases, one built by analogy with a form of Sc₂TiPt₃.", "No lower state came from starting with parallel or opposed spins."]}, "run_times": {"relaxation_and_ground_state": ["The learned potential PET-OMat, first guess at the structure, which DFT may not use (6 atoms): 9 s on 4 vCPUs (AMD EPYC).", "r²SCAN single point, 9 runs: from 9 s (6 atoms, 400 k-points, light settings) to 29 s (12 atoms, 196 k-points, spin-polarised, light settings) on 4 vCPUs (AMD EPYC), summing to 2.3 min.", "r²SCAN single point, 3 runs (12 atoms, spin-polarised, light settings): from 14 s to 22 s (both of those: 240 k-points) on 16 vCPUs (AMD EPYC), summing to 53 s.", "r²SCAN relaxation (6 atoms, 405 k-points, 6 steps): 22 s on 4 vCPUs (AMD EPYC).", "r²SCAN relaxation (6 atoms, 960 k-points, 4 steps): 11 s on 16 vCPUs (AMD EPYC).", "r²SCAN single point with band energies (6 atoms, 480 k-points, bands at 512 k-points): 10 s on 16 vCPUs (AMD EPYC).", "Together these used 31 vCPU-minutes."]}}